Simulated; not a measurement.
{"formula": "Sc2CoSi2", "space_group": "C2/m", "property": "phonon spectrum", "method": {"name": "harmonic phonons by finite displacements in r²SCAN", "program": "The DFT code for the forces and phonopy 4.13 for the interpolation, with our own scripts for the force constants and sums", "known_error": "In our tests on crystals that r²SCAN makes magnetic metals, the highest optical frequency at Γ, without any longitudinal shift, was typically 4% from the measured one and at worst 19% (12 crystals), but it gave a stable ferromagnet (hcp Co) a large imaginary mode in two programs."}, "notes": ["The force constants are from frozen waves at 14 distinct wavevectors, on a superlattice that is at least 15 Å across.", "The k-mesh stands for a supercell 38 Å across, and not the 48 or more that we aim at in a metal, to keep within our limits on one calculation's memory and time.", "In its magnetic state the force constants repeat in a cell 2 times the primitive one, in which modes are counted.", "The electrons are smeared by 0.15 eV, which weakens any anomaly that comes from the Fermi surface.", "The modes are counted in a larger cell than the crystal's primitive one, and each wave holds several of the crystal's own. So Γ, the zone's boundary and a wave that doubles the cell are here the larger cell's, and no frequency counts as the crystal's value at one of those.", "The sums over the modes are given whether or not the crystal survives to each temperature, and leave out anharmonicity, thermal expansion, the electrons' part and the spins' part.", "The forces are those of its calculated ferrimagnetic order at 0 K.", "The k-points can move a metal's low modes far: in our tests a denser mesh raised one by half in one metal, and made a large imaginary one real in another.", "The spectrum is that of this magnetic state, and weak moments that the real metal lacks could hide an instability.", "An instability that the Fermi surface causes between the calculated wavevectors could be missed, as could a weak one to a uniform strain.", "The Debye temperature is that of a Debye spectrum with the same mean frequency, and can lie far from the usual one, which rests on the sound waves.", "Wavevectors q are in the reciprocal axes of the conventional cell.", "The remaining notes are on the crystal's structure and ground state.", "r²SCAN puts the magnetic metals Cr, Fe and Co too low in energy beside many of their compounds, so one that has been made can seem unstable, most of all where that element is among its competing phases.", "r²SCAN can give a metal moments that are too large, or that the real one lacks, and can choose the wrong order."], "caution": "The crystal's structure or ground state is in some doubt; see the notes after the results.", "values": {"has_imaginary_modes": false, "highest_frequency_cm-1": 415, "dispersion_in_the_larger_cell_cm-1": {"(ζ, 0, 0)": {"ζ = 0": [0, 0, 0, 74, 78, 96, 100, 130, 134, 138, 143, 158, 161, 163, 169, 169, 174, 176, 187, 192, 198, 201, 203, 207, 213, 216, 217, 218, 222, 224, 227, 228, 230, 232, 236, 257, 291, 296, 300, 306, 310, 319, 321, 324, 325, 328, 331, 335, 340, 346, 348, 350, 366, 372, 389, 391, 402, 403, 409, 409], "ζ = 1/2": [80, 82, 86, 89, 121, 128, 137, 137, 139, 143, 153, 157, 161, 165, 168, 168, 174, 182, 185, 191, 199, 201, 205, 206, 209, 210, 213, 215, 219, 221, 224, 230, 230, 232, 239, 254, 286, 289, 301, 302, 312, 313, 318, 323, 325, 327, 331, 334, 337, 344, 346, 352, 359, 366, 390, 390, 402, 402, 408, 409], "ζ = 1": [114, 114, 132, 132, 140, 143, 143, 145, 146, 148, 155, 165, 165, 166, 166, 178, 186, 188, 192, 196, 196, 197, 198, 202, 207, 211, 212, 214, 216, 219, 222, 228, 228, 240, 245, 252, 270, 283, 295, 297, 306, 316, 317, 318, 323, 326, 328, 331, 333, 341, 346, 352, 357, 365, 390, 391, 401, 402, 407, 408]}, "(0, ζ, 0)": {"ζ = 0": [0, 0, 0, 74, 78, 96, 100, 130, 134, 138, 143, 158, 161, 163, 169, 169, 174, 176, 187, 192, 198, 201, 203, 207, 213, 216, 217, 218, 222, 224, 227, 228, 230, 232, 236, 257, 291, 296, 300, 306, 310, 319, 321, 324, 325, 328, 331, 335, 340, 346, 348, 350, 366, 372, 389, 391, 402, 403, 409, 409], "ζ = 1/2": [123, 129, 140, 146, 149, 153, 158, 160, 160, 165, 167, 169, 172, 177, 178, 180, 180, 184, 188, 193, 195, 199, 202, 205, 206, 210, 212, 217, 217, 221, 227, 230, 236, 238, 241, 249, 277, 280, 292, 293, 314, 316, 321, 322, 331, 336, 338, 340, 342, 345, 346, 350, 361, 370, 388, 390, 399, 399, 413, 413], "ζ = 1": [114, 114, 132, 132, 140, 143, 143, 145, 146, 148, 155, 165, 165, 166, 166, 178, 186, 188, 192, 196, 196, 197, 198, 202, 207, 211, 212, 214, 216, 219, 222, 228, 228, 240, 245, 252, 270, 283, 295, 297, 306, 316, 317, 318, 323, 326, 328, 331, 333, 341, 346, 352, 357, 365, 390, 391, 401, 402, 407, 408]}, "(0, 0, ζ)": {"ζ = 0": [0, 0, 0, 74, 78, 96, 100, 130, 134, 138, 143, 158, 161, 163, 169, 169, 174, 176, 187, 192, 198, 201, 203, 207, 213, 216, 217, 218, 222, 224, 227, 228, 230, 232, 236, 257, 291, 296, 300, 306, 310, 319, 321, 324, 325, 328, 331, 335, 340, 346, 348, 350, 366, 372, 389, 391, 402, 403, 409, 409], "ζ = 1/8*": [22, 23, 38, 62, 66, 105, 107, 110, 130, 134, 157, 160, 161, 163, 169, 169, 175, 175, 186, 192, 198, 201, 202, 206, 214, 217, 217, 218, 220, 225, 229, 230, 230, 231, 235, 251, 292, 296, 303, 306, 310, 316, 323, 324, 325, 327, 332, 335, 340, 346, 348, 350, 366, 372, 390, 391, 402, 403, 409, 409], "ζ = 1/4": [43, 43, 45, 45, 74, 74, 119, 120, 123, 125, 159, 161, 163, 167, 169, 170, 173, 175, 188, 189, 199, 200, 204, 204, 215, 216, 217, 218, 220, 222, 231, 231, 232, 234, 240, 240, 294, 294, 306, 307, 312, 312, 324, 325, 325, 325, 334, 334, 341, 345, 348, 350, 366, 372, 390, 390, 402, 403, 409, 409]}}, "density_of_states": {"bin_width_cm-1": 25, "percent_of_modes": [0, 0, 1, 1, 3, 6, 12, 14, 14, 9, 0, 6, 8, 12, 5, 4, 6]}, "mean_frequency_cm-1": 247, "mean_frequency_by_element_cm-1": {"Sc": 209, "Co": 202, "Si": 309}, "debye_temperature_of_the_mean_frequency_K": 475, "widest_gap_cm-1": 13, "branch_groups": [{"branches": 36, "range_cm-1": [0, 257], "kinetic_energy_percent": {"Sc": 58, "Co": 28, "Si": 14}}, {"branches": 18, "range_cm-1": [270, 372], "kinetic_energy_percent": {"Si": 77, "Sc": 16}}, {"branches": 2, "range_cm-1": [385, 391], "kinetic_energy_percent": {"Si": 89}}, {"branches": 4, "range_cm-1": [397, 415], "kinetic_energy_percent": {"Si": 83, "Co": 13}}], "zero_point_energy_meV_per_atom": 46.0, "vibrational_free_energy_meV_per_atom": {"50 K": 46, "100 K": 44, "200 K": 34, "298 K": 13, "600 K": -89, "1000 K": -284}, "vibrational_entropy_J_per_K_mol_atoms": {"50 K": 0.9, "100 K": 5.2, "200 K": 15.6, "298 K": 23.8, "600 K": 40.1, "1000 K": 52.6}, "isochoric_heat_capacity_J_per_K_mol_atoms": {"50 K": 2.7, "100 K": 10.5, "200 K": 19.1, "298 K": 21.9, "600 K": 24.1, "1000 K": 24.6}, "isochoric_specific_heat_at_298_K_J_per_g_K": 0.535, "mean_on_site_force_constant_N_per_m": {"Sc": 125, "Co": 160, "Si": 169}, "rms_displacement_along_one_axis_at_298_K_Å": {"Sc": 0.073, "Co": 0.069, "Si": 0.07}, "rms_displacement_along_one_axis_at_0_K_Å": {"Sc": 0.044, "Co": 0.04, "Si": 0.047}, "rms_displacement_by_axis_at_298_K_Å": {"Sc": {"a": 0.073, "b": 0.074, "c": 0.071}, "Co": {"a": 0.07, "b": 0.065, "c": 0.074}, "Si": {"a": 0.074, "b": 0.066, "c": 0.069}}}, "structure": {"cell": {"a": 9.822, "b": 3.961, "c": 9.418, "beta": 118.83}, "sites": [["Sc", "4i", 0.0009, 0, 0.3284], ["Sc", "4i", 0.1852, 0, 0.103], ["Co", "4i", 0.2728, 0, 0.6256], ["Si", "4i", 0.3543, 0, 0.432], ["Si", "4i", 0.4915, 0, 0.1256]], "relaxed_in": "r²SCAN", "starting_structure": "a calculated one from the Materials Project"}, "ground_state": {"method": "r²SCAN", "program": "dft", "energy_above_hull_meV_per_atom": 2, "magnetic_order": "ferrimagnetic", "kind_of_order_is_decided_in_this_method": false}, "notes_on_the_results": {"notes": ["At Γ the optical modes are at 74, 78, 96, 100, 130, 134, 138, 143, 158, 161, 163, 169, 169, 174, 176, 187, 192, 198, 201, 203, 207, 213, 216, 217, 218, 222, 224, 227, 228, 230, 232, 236, 257, 291, 296, 300, 306, 310, 319, 321, 324, 325, 328, 331, 335, 340, 346, 348, 350, 366, 372, 389, 391, 402, 403, 409 and 409 cm⁻¹.", "On the zone's boundary, where a wave doubles the cell, the lowest mode at each point is 43 cm⁻¹ at q = (0, 0, 1/4), 113 cm⁻¹ at q = (1, 0, −1/4), 114 cm⁻¹ at q = (1, 0, −1/2), 123 cm⁻¹ at q = (1/2, 1/2, 0) and 125 cm⁻¹ at q = (1/2, 1/2, −1/4). The softest has 41% of its kinetic energy on Sc, 31% on Co and 27% on Si, and moves the atoms mostly along a.", "The dispersion's lines are in the reciprocal axes of the conventional cell, and run from Γ up to the wave that doubles the cell in which modes are counted, so each point also has the modes that are folded onto it. A point with * is interpolated, which is least sure for the lowest branches, and can make a real mode imaginary.", "The remaining notes are on the crystal's structure and ground state.", "The magnetic order is undecided, since the lowest states are too close to rank with confidence.", "In its magnetic order, a distortion shifts atoms by up to 0.01 Å, which is averaged out in the structure that is given."]}, "run_times": {"this_property": ["r²SCAN single point, 352 runs (spin-polarised): from 39 s (20 atoms, 160 k-points) to 12 min (80 atoms, 40 k-points) on 16 vCPUs, summing to 33 h.", "phonopy, phonon spectrum and thermal properties from given force constants (20 atoms): 3 s on 4 vCPUs (AMD EPYC).", "phonopy, phonon density of states from given force constants (20 atoms): 2 s on 4 vCPUs (AMD EPYC).", "phonopy, phonon dispersion from given force constants (20 atoms): 2 s on 4 vCPUs (AMD EPYC).", "Together these used 530 vCPU-hours."]}}